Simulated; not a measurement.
{"property": "adsorption energy", "adsorbate": "Ni(dmap)2", "adsorbate_name": "bis(1-dimethylamino-2-propoxo)nickel", "adsorbate_formula": "C10H24N2NiO2", "surface": "α-cristobalite SiO₂(101) with 4.9 single silanols per nm²", "series": ["Adsorption of compounds of Ni on α-cristobalite SiO₂(101) with 4.9 single silanols per nm², changing the ligands", "Adsorption of Ni(dmap)2 on the metals, nitrides and oxides that meet in selective deposition, changing the surface"], "definition": "The energy of the slab with one adsorbate, less those of the relaxed clean slab and the free adsorbate, so that a negative one means binding. It has no zero-point, thermal or spin–orbit term.", "method": "Plane-wave PAW DFT, with a dipole correction and Gaussian smearing of 0.01 eV, extrapolated to none. r²SCAN+rVV10 relaxed the slabs at a cutoff of 570 eV with the Γ point. rev-vdW-DF2, RPBE-D3, HSE06-D3 and ωB97M-V are self-consistent single points on those structures, at 510 eV (570 for ωB97M-V). D3 is the dftd3 library's, with zero damping for RPBE and Becke–Johnson damping for HSE06. The free adsorbate is in a box, at Γ, relaxed from a conformer that the learned potential OrbMol chose. The DFT code's cutoffs are the middle of a smooth edge, and its single points have its search for lower electronic states. The slab's runs have no spin, and that with the adsorbate was tested for a magnetic state.", "slab": "The slab was cut from the bulk crystal, with two sheets of tetrahedra. Its lowest layers are held at the bulk's places, and their cut bonds are capped with H. Its top was annealed with the learned potential PET-MAD-S 1.6, and r²SCAN+rVV10 then chose among several forms. Its cell has 64 O, 32 Si and 16 H, and one adsorbate on one side, which is 0.61 per nm².", "search": "The learned potential PET-MAD with D3 and another learned potential proposed poses from 240 starts and 48 further moves. DFT took a few steps in 10 trials, and went on to relax 4. The search was for the whole molecule, and didn't look for its reactions, whose products may lie much lower. Starts were put in contact, so a barrier may lie between the gas and a structure here.", "known_errors": "Against 14 measured energies of small molecules on hydroxylated silica, r²SCAN+rVV10 failed our check. It missed them by 0.51 eV on average (95% of their mean), mostly binding too strongly, and changes between like cases by 0.30 eV (326%). The other methods' errors in the energies were 83% in rev-vdW-DF2, 78% in RPBE-D3, 101% in HSE06-D3 and 93% in ωB97M-V. All but one of those cases set a powder against the best site of a small patch of glass, which has deep hollows and strained Si. They leave out additions across a Si–O bond, by a rule made after the first results. On quartz, the one crystal, r²SCAN+rVV10's error was 5%. None of those adsorbates had Ni. In 76 adsorptions of molecules on silicon and, less often, its oxide and nitride, mostly weak ones, the mean differences from our values corrected to CCSD(T) were 8% (0.05 eV) for r²SCAN+rVV10, 10% for rev-vdW-DF2, 12% for ωB97M-V, 15% for RPBE-D3 and 17% for HSE06-D3. In 70 random cases, two searches that were at least as thorough as this one differed by over 0.05 eV in five (by up to 1.2 eV, or about 50%), and in a sixth only one of them found a minimum with the molecule whole. So a lower structure is missed in a few per cent or more. In 25 cases, 1.3 to 2 times the area moved the energy by 0.02 eV on average (1%), and 0.19 at most. In 27 cases on nine crystalline faces, a slab half as thick again moved it by 0.01 eV on average (1%) and 0.08 at most, but on rutile TiO₂(110) the thickness moved it by up to 0.3 eV (12%).", "adsorption_energy_eV": {"r²SCAN+rVV10": -1.8, "rev-vdW-DF2": -1.66, "RPBE-D3": -1.69, "HSE06-D3": -1.86, "ωB97M-V": -1.81}, "agreement": "The 5 functionals agree on the sign. They span 0.20 eV, or 11% of r²SCAN+rVV10's value.", "log10_of_the_desorption_rate_per_s": {"about": "Only an estimate, which takes the binding energy for the barrier. Its prefactor of 1e16 per second is assumed, and could be off by two or three powers of ten. Each 0.1 eV of error in the energy is about another, and r²SCAN+rVV10 mostly binds too strongly, so the true rate is probably higher, and may lie outside the range. A reaction may come first.", "150 °C": {"r²SCAN+rVV10": -5, "range_over_the_functionals": [-6, -4]}, "300 °C": {"r²SCAN+rVV10": 0, "range_over_the_functionals": [0, 1]}}, "in_r²SCAN+rVV10": {"geometry": {"about": "A bond here is a distance within 0.4 Å of the sum of two covalent radii, or 0.3 Å with H.", "binding": "No atom of it is within bonding distance of the surface. It accepts 2 hydrogen bonds.", "hydrogen_bonds_ang": [{"surface O–H···O": 1.54}, {"surface O–H···O": 1.55}], "height_of_its_lowest_C_over_the_outermost_O_ang": 1.04, "its_most_changed_bonds_free_and_adsorbed_ang": {"C–O": [[1.393, 1.416], [1.393, 1.415]], "Ni–O": [[1.832, 1.852], [1.832, 1.836]], "Ni–N": [[1.919, 1.934], [1.919, 1.921]]}, "largest_move_in_the_slab_but_for_H_ang": {"O": 0.43}, "shortest_distance_to_its_periodic_images_ang": 3.7}, "parts_of_the_energy_eV": {"straining_the_slab": 0.58, "straining_the_adsorbate": 0.12, "between_its_periodic_images_without_the_slab": -0.01, "joining_the_two_in_those_shapes": -2.49}, "rVV10's_term_within_the_whole_eV": -0.6, "bader_charges_e": {"net_on_the_adsorbate's_atoms": 0.15, "at_its_closest_bonds_before_and_after": {"surface H (which had bonds to 1 O)": [0.62, 0.67], "adsorbate O (which had bonds to 1 C and 1 Ni)": [-1.13, -1.13]}}, "dipole_of_the_free_adsorbate_debye": 0.5, "shift_of_the_vacuum_level_on_adsorption_eV": -1.13, "structure": {"about": "In Å, from the slab's nearest atom, with z along the outward normal.", "cell_ang": [[12.857, 0.0, 0.0], [-2.052, 12.692, 0.0], [0.0, 0.0, 32.0]], "adsorbate": ["Ni 2.16 -1.23 1.49", "O 0.55 -0.32 1.40", "C -0.39 -0.93 2.25", "C -1.81 -0.47 1.96", "C -0.25 -2.43 2.06", "N 1.20 -2.78 2.13", "C 1.62 -2.93 3.54", "C 1.46 -4.04 1.42", "H -0.15 -0.67 3.30", "H -2.15 -0.83 0.99", "H -2.50 -0.84 2.72", "H -1.85 0.62 1.96", "H -0.60 -2.70 1.06", "H -0.81 -3.02 2.79", "H 1.09 -3.77 4.00", "H 1.40 -2.02 4.09", "H 2.70 -3.11 3.55", "H 1.19 -3.93 0.37", "H 2.52 -4.28 1.50", "H 0.86 -4.85 1.86", "O 3.73 -2.18 1.43", "C 4.87 -1.36 1.64", "C 6.12 -2.03 1.11", "C 4.59 -0.05 0.93", "N 3.19 0.37 1.24", "C 2.68 1.26 0.18", "C 3.14 1.09 2.53", "H 4.99 -1.18 2.72", "H 6.27 -2.99 1.61", "H 7.00 -1.41 1.27", "H 6.03 -2.22 0.03", "H 5.29 0.76 1.19", "H 4.64 -0.21 -0.15", "H 1.68 1.57 0.43", "H 3.34 2.13 0.07", "H 2.67 0.70 -0.76", "H 2.10 1.32 2.76", "H 3.56 0.47 3.32", "H 3.72 2.02 2.46"], "nearest_atoms_of_the_slab": ["H 0.00 0.00 0.00", "H 3.61 -2.74 -0.01", "H -2.84 0.07 -0.95", "O 4.78 -1.20 -2.23", "H -0.40 -2.11 -1.21", "O -0.31 -3.08 -1.25", "O 5.24 3.13 -1.16", "O 1.02 1.98 -2.20", "O -0.49 0.11 -0.89", "O 3.46 -3.13 -0.94", "O 3.54 2.16 -2.92", "O 2.20 -1.41 -2.61", "O -3.76 0.04 -1.23", "H 3.52 -5.33 -1.07", "Si 3.55 -2.27 -2.28", "H 6.12 3.44 -0.89", "Si 2.06 2.79 -3.14", "O 5.92 1.16 -2.79", "Si -0.20 0.92 -2.26", "Si 5.83 -0.41 -3.18", "Si 5.08 2.53 -2.66", "O 0.49 -5.17 -2.65", "O 7.30 -1.01 -2.91", "Si -0.35 -3.80 -2.71", "O 5.93 -4.49 -2.66", "O 3.68 -6.28 -1.19", "O 2.17 4.34 -2.69", "O 0.05 -0.17 -3.44"]}}, "orbital_levels_from_the_vacuum_eV": {"about": "A thin slab's edges differ from a thick crystal's, and may be those of either face. An empty level within 1.2 eV of the vacuum is left out.", "r²SCAN+rVV10": {"clean_slab_over_the_whole_zone": {"highest_filled": -8.31, "lowest_empty": -1.59}, "free_adsorbate": {"highest_filled": -3.33, "lowest_empty": -1.29}, "with_the_adsorbate_on_the_mesh": {"highest_filled": -4.03, "lowest_empty": -1.75, "shares_of_those_on_the_adsorbate": [0.97, 0.99]}}, "HSE06": {"clean_slab_over_the_whole_zone": {"highest_filled": -9.17, "lowest_empty": -1.4}, "free_adsorbate": {"highest_filled": -4.73}, "with_the_adsorbate_on_the_mesh": {"highest_filled": -5.54, "shares_of_those_on_the_adsorbate": [0.95]}}}, "runs_below": "They are those on the slab with its adsorbate, and any that ran out of memory. The references' had like inputs, and are left out with their warnings. The first steps were stopped after six on purpose, which the DFT code can call a failure.", "run_times": ["relaxations with a learned potential, and not DFT (151 atoms): 56 s on one shared H100.", "search for poses with the learned potential PET-MAD-S 1.6.0 and D3 (151 atoms): 2,436 s on 16 vCPUs (AMD EPYC).", "r²SCAN+rVV10 first steps from several poses in the DFT code, 3 runs (151 atoms): 332 to 599 s each on 8 vCPUs (AMD EPYC).", "r²SCAN+rVV10 relaxation, 4 runs (151 atoms): 386 to 616 s each on 8 vCPUs (AMD EPYC).", "run in the DFT code that needed more memory, 2 runs: 198 to 210 s each on 8 vCPUs (AMD EPYC).", "r²SCAN+rVV10 single point, 2 runs (151 atoms): 255 to 290 s each on 16 vCPUs (AMD EPYC).", "rev-vdW-DF2 and RPBE single points (151 atoms): 68 s on 8 vCPUs (AMD EPYC).", "HSE06 single point (151 atoms): 14 s on one H200.", "ωB97M-V single point (151 atoms): 30 s on one H200."]}